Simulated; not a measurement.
{"defect": "interstitial H", "place": "4.0 Å into the orthorhombic HfO₂ from interface 2, orthorhombic HfO₂(100) over amorphous SiO₂", "stack": "orthorhombic HfO₂(100) on amorphous SiO₂", "series": ["interstitial H in a stack of orthorhombic HfO₂(100) on amorphous SiO₂, by its depth at interface 2, orthorhombic HfO₂(100) over amorphous SiO₂"], "model": "The clean cell has 261 atoms and is 11.3 × 11.3 Å in the plane. It repeats 13 Å of orthorhombic HfO₂ and 13 Å of amorphous SiO₂, with no vacuum. The periodic stack has 13 Å of orthorhombic HfO₂(100), at its own lattice, and 13 Å of amorphous SiO₂, with two abrupt interfaces and no hydrogen. The crystal's longest axis is normal to the interfaces, so it is polarised along them, and not across them. The glass was melted and quenched between the crystal's faces, with springs to keep the crystal whole, on the learned potential NEP89, and then annealed on the learned potential PET-MAD, while a restraint kept the layers from polarising along the normal. This one was chosen from 8 that r²SCAN relaxed, by their energies, gaps, built-in fields and odd coordinations. r²SCAN aged it by keeping whichever of 210 local disturbances lowered it, and relaxed its atoms and its period. It is one model of many possible local structures.", "method": "Plane-wave PAW DFT in our DFT code, with waves that fade out about a cutoff of 510 eV and end at 561, the one k-point (¼, ¼, ¼) and 0.01 eV of Gaussian smearing. The meta-GGA r²SCAN and the screened hybrid HSE06 each relaxed all the atoms, at a fixed lattice. The learned potential PET-MAD, which knows no charge, relaxed 74 starts near this site and proposed 30 forms. Rough neutral single points, and then the relaxed states' orbitals, suggested which charges could be stable with the Fermi level between about -0.2 and 6.3 eV on HSE06's scale below. No charge past ±4 was tried, nor past ±2 in a cell that differs from the clean one only by an O atom or an added H. r²SCAN relaxed the likeliest forms, and some that were built by rule, with the charge +1, 0 or −1. In each charge that it held, it also relaxed any new form among the lowest two that another learned potential found from those forms and 32 or more distortions. That search had two rounds, whose starts and forms are counted together, repeats included. The second had more and other distortions, and handed up to twice as many forms to r²SCAN. HSE06 relaxed the lowest of them and further starts, with the charge +1, 0 or −1. Each charge's lowest state was then solved again, in every functional, with a free spin and a search for lower electronic states. A charge counts only if it stays at the defect. Its periodic images are removed by this study's own solution of Komsa and Pasquarello's model, with a Gaussian charge and a fitted dipole between layers of calculated permittivity, lined up at the far atoms. As a check, HSE06 relaxed each state again in a cell of twice the area, without that search. A layer's band edges are calculated apart, in the same functional on a k-mesh, and lined up by the potential at its inner atoms. They are the bulk material's, and lack a thin layer's confinement, though a monolayer's are those of the lone sheet. A crystal's have r²SCAN's shift from spin–orbit coupling, which nothing else has, and a glass's lie in the tails of its bands. No energy has vibrations or temperature.", "known_errors": "Against 10 measured levels of dangling bonds at Si and SiC under SiO₂, HSE06 was 0.58 eV off on average (28% of the gap). That failed our check, as it did no better between like cases than predicting no change. On Si its +1/0 levels were on average 0.31 eV too low (28%), and its 0/−1 levels 0.13 eV too high (12%). On SiC those of a C adatom over a second-layer C, which may not be the measured centre, were 2.01 eV too high (62%). Against 46 measured levels of main-group defects in bulk crystals, placed in the middle of such stacks' channels, HSE06 gave a value for 43, and was 0.13 eV off on average (7% of the gap). That missed our marks, but beat predicting no change between like cases. Against 24 measured levels of transition metals placed likewise, HSE06 was 0.18 eV off on average (13% of the gap). That passed our check. Against 9 measured levels in insulators, which are less surely assigned, HSE06 gave a value for 7, and was 0.54 eV off on average (8% of the insulator's calculated gap), mostly too low. That missed our marks, but beat predicting no change between like cases. Against 36 measured valence offsets at insulators, HSE06 was 0.73 eV off on average (36% of their size), mostly too low. That missed our marks, but beat predicting no change between like cases. HSE06's isotropic hyperfine couplings were a median of 22% from 9 measured ones. That missed our marks, but beat predicting no change between like cases. This stack's HSE06 barrier for holes from orthorhombic HfO₂ into amorphous SiO₂, as a mean over its interfaces, is 0.52 eV (52%) under the median of 2 laboratories' measurements. A 4×4 k-mesh moved r²SCAN's formation energies of seven defects by up to 0.03 eV (about 1%) in a stack on Si that is 12 Å wide, and a Si vacancy's by 0.18 eV (about 5%) in one of 11 Å. The search for forms had one round unless the method says two, and it can miss a lower one, above all in a glass. After one round, a harder search put some charge over 0.1 eV lower in r²SCAN in 18 of 70 random defects, by 0.55 eV on average (19% of those formation energies) and up to 1.3. After two, a third round did so in 8 of 50 others, by 0.47 eV on average (23% of those formation energies) and up to 1.0. A state with fewer than two unpaired electrons had our DFT code's light search for lower electronic states, and its standard one lowered none of 180 such states. In 139 defects, VASP's r²SCAN levels on the same structures differed by 0.02 eV on average (0.8% of the first layer's HSE06 gap).", "notes": ["In HSE06's charge 0 the H is no atom or hydride, but still a proton on an anion, and each electron beyond charge +1 lies on the stack's own atoms beside it."], "conventions": "Edges, levels and orbitals count from each functional's own valence edge of orthorhombic HfO₂, where that layer comes nearest to the defect. A formation energy has the Fermi level there, and exchanges atoms with H₂ molecules. Atoms keep their numbers in the clean stack. The near atoms' places count from the defect's centre, with z across the layers. Each is at its periodic image nearest that, so a bond may cross the cell's edge. An IAO charge is an atom's charge in our DFT code's intrinsic atomic orbitals. A distortion includes any shift of whole layers against each other, which so small a cell can exaggerate.", "band_edges_eV": {"HSE06": {"orthorhombic HfO₂": {"valence": 0.0, "conduction": 6.03}, "amorphous SiO₂": {"valence": -0.4, "conduction": 7.07}}, "HISS": {"orthorhombic HfO₂": {"valence": 0.0, "conduction": 6.91}, "amorphous SiO₂": {"valence": -0.43, "conduction": 8.11}}, "TASK": {"orthorhombic HfO₂": {"valence": 0.0, "conduction": 5.81}, "amorphous SiO₂": {"valence": -0.38, "conduction": 8.12}}, "r²SCAN": {"orthorhombic HfO₂": {"valence": 0.0, "conduction": 4.89}, "amorphous SiO₂": {"valence": -0.33, "conduction": 6.04}}, "G₀W₀ from HSE06, in the bulk crystal, on HSE06's scale, with no like correction to the defect's levels": {"known_error": "G₀W₀'s edges aren't shown to be better than the hybrids'. It has no vertex terms or vibrations, its gap of Si is 1.41 eV, or 26% over the 1.12 measured at room temperature, and a start from r²SCAN made seven crystals' gaps 6 to 15% narrower.", "orthorhombic HfO₂": {"valence": -0.82, "conduction": 6.08}}}, "lowest held charges as the Fermi level rises through the gap of orthorhombic HfO₂": {"HSE06": ["+1", "−1"], "HISS": ["+1", "−1"], "TASK": ["+1", "−1"], "r²SCAN": ["+1", "−1"]}, "charge_transition_levels": [{"charges": "+1/0", "eV": {"HSE06": 5.22, "HISS": 5.95, "TASK": 4.94, "r²SCAN": 4.39}, "against orthorhombic HfO₂": {"in the gap": ["HSE06", "HISS", "TASK", "r²SCAN"]}, "in_HSE06": {"both_charges_can_be_the_lowest": false, "mass_weighted_distortion_angstrom_root_u": 3.8, "note": "The two charges differ in their bonds, so the distortion and any relaxation energy include that rebonding, which may have a barrier.", "from the edges of orthorhombic HfO₂, eV": {"over_valence": 5.22, "under_conduction": 0.81}, "from the edges of amorphous SiO₂, eV": {"over_valence": 5.62, "under_conduction": 1.85}, "at the fixed atoms of charge 0": {"vertical_level_eV": 3.89, "relaxation_energy_eV": 1.33}, "eV in a cell of twice the area": 5.22}}, {"charges": "+1/−1", "eV": {"HSE06": 3.99, "HISS": 4.65, "TASK": 3.56, "r²SCAN": 3.17}, "against orthorhombic HfO₂": {"in the gap": ["HSE06", "HISS", "TASK", "r²SCAN"]}, "in_HSE06": {"both_charges_can_be_the_lowest": true, "mass_weighted_distortion_angstrom_root_u": 8.4, "note": "The two charges differ in their bonds, so the distortion and any relaxation energy include that rebonding, which may have a barrier.", "from the edges of orthorhombic HfO₂, eV": {"over_valence": 3.99, "under_conduction": 2.04}, "from the edges of amorphous SiO₂, eV": {"over_valence": 4.39, "under_conduction": 3.08}, "eV in a cell of twice the area": 3.98}}, {"charges": "0/−1", "eV": {"HSE06": 2.76, "HISS": 3.35, "TASK": 2.18, "r²SCAN": 1.94}, "against orthorhombic HfO₂": {"in the gap": ["HSE06", "HISS", "TASK", "r²SCAN"]}, "in_HSE06": {"both_charges_can_be_the_lowest": false, "mass_weighted_distortion_angstrom_root_u": 8.4, "note": "The two charges differ in their bonds, so the distortion and any relaxation energy include that rebonding, which may have a barrier.", "from the edges of orthorhombic HfO₂, eV": {"over_valence": 2.76, "under_conduction": 3.27}, "from the edges of amorphous SiO₂, eV": {"over_valence": 3.16, "under_conduction": 4.31}, "at the fixed atoms of charge −1": {"vertical_level_eV": 0.74, "relaxation_energy_eV": 2.02}, "eV in a cell of twice the area": 2.74}}], "U = E(q+1) + E(q−1) − 2E(q), in eV, by q": {"0": {"HSE06": -2.46, "HISS": -2.6, "TASK": -2.76, "r²SCAN": -2.44}}, "charge_states": [{"charge": "+1", "formation_energy_eV": {"HSE06": -2.72, "HISS": -3.35, "r²SCAN": -1.89}, "in_HSE06": {"net_spin_moment_mu_B": 0, "atoms": [{"atom": "H262", "bonds_angstrom": {"O93": 0.966}, "iao_charge": 0.36}, {"atom": "Hf3", "bonds_angstrom": {"O136": 1.951, "O114": 1.969, "O129": 2.048, "O139": 2.051, "O216": 2.065, "O102": 2.373}, "iao_charge": 1.55, "iao_charge_in_the_clean_stack": 1.54}, {"atom": "O93", "bonds_angstrom": {"H262": 0.966, "Hf19": 2.206, "Hf8": 2.261, "Hf12": 2.361}, "bond_angles_degrees": [84.9, 96.1, 102.7, 109.1, 122.8, 129.7], "iao_charge": -0.73, "iao_charge_in_the_clean_stack": -0.79}, {"atom": "Hf10", "bonds_angstrom": {"O143": 2.037, "O203": 2.043, "O125": 2.122, "O150": 2.124, "O216": 2.23, "O109": 2.336, "O95": 2.368}, "iao_charge": 1.64, "iao_charge_in_the_clean_stack": 1.65}, {"atom": "O114", "bonds_angstrom": {"Hf3": 1.969, "Hf19": 1.996, "Hf14": 2.164}, "bond_angles_degrees": [109.2, 113.4, 134.1], "iao_charge": -0.73, "iao_charge_in_the_clean_stack": -0.74}], "new_bonds_angstrom": {"O93–H262": 0.97}, "broken_bonds_angstrom": {"Hf3–O93": 3.09, "Hf10–O114": 3.08}, "largest_move_of_a_host_atom_angstrom": {"within 5 Å": 0.35, "beyond": 0.08}, "included_correction_for_periodic_images_eV": 0.01, "near_atoms_angstrom": {"H262": [-0.06, -0.11, -0.01], "O93": [-0.4, 0.4, -0.76], "O74": [1.55, 0.25, 1.03], "O52": [-1.09, 0.91, 1.72], "Hf12": [1.42, 1.84, -0.33], "O64": [0.43, -2.0, 1.29], "O111": [1.94, 0.03, -1.59], "Hf19": [-2.41, 0.73, 0.07], "O87": [-2.26, -1.37, 0.46], "Hf17": [2.24, -1.53, 0.02], "O110": [0.76, -2.29, -1.29], "Hf28": [0.11, -0.46, 2.7], "Hf8": [0.21, -0.62, -2.69], "Hf13": [-1.14, -2.82, -0.41], "O122": [-1.49, -1.76, -2.23], "O86": [0.13, 3.17, 0.48], "O114": [-2.3, 2.24, -1.23], "O136": [-0.84, 0.84, -3.35], "O129": [0.84, 2.86, -2.09], "Hf3": [-1.1, 2.67, -2.73], "O109": [-3.71, 0.11, -1.58], "O102": [-1.55, 4.57, -1.38], "Hf14": [-3.27, 3.98, -0.38], "O216": [-2.86, 2.71, -3.81], "O125": [5.13, 0.38, -2.17], "O95": [-4.92, 2.77, -1.05], "Hf10": [-4.67, 1.61, -3.09], "O143": [-3.85, 0.26, -4.38], "O139": [-0.79, 4.39, -3.81], "O150": [4.89, 1.46, -4.35], "O203": [-5.41, 3.43, -3.66]}}, "change of HSE06's formation energy in a cell of twice the area, eV": 0.02, "higher_forms_without_the_electronic_search": {"r²SCAN": [{"eV_higher": 0.28, "net_spin_moment_mu_B": 0, "new_bonds_angstrom": {"Hf12–H262": 2.43, "O52–H262": 0.98}}, {"eV_higher": 0.32, "net_spin_moment_mu_B": 0, "new_bonds_angstrom": {"Hf28–H262": 2.43, "O87–H262": 0.98}}, {"eV_higher": 0.56, "net_spin_moment_mu_B": 0, "new_bonds_angstrom": {"Hf13–H262": 2.23, "O64–H262": 1.0}}]}}, {"charge": "0", "formation_energy_eV": {"HSE06": 2.5, "HISS": 2.6, "r²SCAN": 2.5}, "in_HSE06": {"net_spin_moment_mu_B": 1, "atoms": [{"atom": "H262", "bonds_angstrom": {"O93": 0.968, "Hf12": 2.44}, "bond_angles_degrees": [78.7], "iao_charge": 0.35}, {"atom": "Hf12", "bonds_angstrom": {"O86": 2.066, "O129": 2.088, "O69": 2.152, "O74": 2.169, "O108": 2.176, "O111": 2.308, "H262": 2.44}, "iao_charge": 1.34, "iao_charge_in_the_clean_stack": 1.55}, {"atom": "Hf3", "bonds_angstrom": {"O136": 1.95, "O114": 1.97, "O129": 2.041, "O139": 2.053, "O216": 2.06, "O102": 2.394}, "iao_charge": 1.54, "iao_charge_in_the_clean_stack": 1.54}, {"atom": "O93", "bonds_angstrom": {"H262": 0.968, "Hf19": 2.187, "Hf8": 2.259}, "bond_angles_degrees": [98.2, 110.6, 130.3], "iao_charge": -0.74, "iao_charge_in_the_clean_stack": -0.79}], "new_bonds_angstrom": {"Hf12–H262": 2.44, "O93–H262": 0.97}, "broken_bonds_angstrom": {"Hf3–O93": 3.05}, "largest_move_of_a_host_atom_angstrom": {"within 5 Å": 0.33, "beyond": 0.27}, "hirshfeld_spins": {"Hf12": 0.33, "Hf7": 0.23, "Hf16": 0.08, "O108": 0.05}, "hyperfine_couplings_MHz": [{"atom": "Hf12", "isotope": "Hf-177", "isotropic": 35.3, "principal_values": [23.4, 26.4, 56.2]}, {"atom": "O108", "isotope": "O-17", "isotropic": -14.1, "principal_values": [-26.7, -8.0, -7.4]}, {"atom": "O99", "isotope": "O-17", "isotropic": -17.6, "principal_values": [-26.2, -13.3, -13.2]}, {"atom": "Hf7", "isotope": "Hf-177", "isotropic": -13.0, "principal_values": [-21.2, -18.8, 1.2]}], "localised_orbitals": [{"eV": 4.3, "spin": "up", "filling": 1.0, "share_on_the_near_atoms": 0.35, "largest_shares": {"Hf12": 0.27, "Hf7": 0.17, "O108": 0.09, "O99": 0.07}}], "included_correction_for_periodic_images_eV": 0.0, "near_atoms_angstrom": {"H262": [0.0, 0.0, 0.0], "O93": [-0.41, 0.41, -0.77], "O74": [1.54, 0.27, 1.04], "O52": [-1.09, 0.91, 1.73], "O64": [0.44, -2.0, 1.31], "Hf12": [1.47, 1.91, -0.38], "O111": [1.94, 0.0, -1.6], "Hf19": [-2.41, 0.73, 0.07], "Hf17": [2.23, -1.5, 0.02], "O87": [-2.27, -1.37, 0.47], "Hf28": [0.12, -0.44, 2.69], "O110": [0.75, -2.32, -1.25], "Hf8": [0.22, -0.65, -2.67], "Hf13": [-1.15, -2.83, -0.41], "O122": [-1.5, -1.78, -2.22], "O86": [0.1, 3.18, 0.49], "O114": [-2.34, 2.24, -1.25], "O136": [-0.86, 0.79, -3.35], "O129": [0.82, 2.82, -2.14], "O69": [2.79, 2.48, 1.23], "Hf3": [-1.12, 2.62, -2.74], "O108": [3.29, 2.17, -1.54], "O102": [-1.55, 4.55, -1.39], "O216": [-2.86, 2.69, -3.83], "O139": [-0.8, 4.34, -3.82]}}, "change of HSE06's formation energy in a cell of twice the area, eV": 0.03, "higher_forms_without_the_electronic_search": {"r²SCAN": [{"eV_higher": 0.28, "net_spin_moment_mu_B": 1, "new_bonds_angstrom": {"Hf8–H262": 2.34, "Hf13–H262": 2.21}}, {"eV_higher": 0.36, "net_spin_moment_mu_B": 1, "new_bonds_angstrom": {"Hf12–H262": 2.46, "O52–H262": 0.98}}]}}, {"charge": "−1", "formation_energy_eV": {"HSE06": 5.26, "HISS": 5.95, "r²SCAN": 4.44}, "in_HSE06": {"net_spin_moment_mu_B": 0, "atoms": [{"atom": "H262", "bonds_angstrom": {"Hf13": 1.984, "Hf8": 2.005, "Hf17": 2.471}, "bond_angles_degrees": [97.3, 99.7, 107.9], "iao_charge": -0.25}], "new_bonds_angstrom": {"Hf8–H262": 2.0, "Hf13–H262": 1.98, "Hf17–H262": 2.47}, "largest_move_of_a_host_atom_angstrom": {"within 5 Å": 0.44, "beyond": 0.13}, "localised_orbitals": [{"eV": 1.21, "spin": "both", "filling": 1.0, "share_on_the_near_atoms": 0.87, "largest_shares": {"H262": 0.39, "O110": 0.12, "O93": 0.11}}], "included_correction_for_periodic_images_eV": 0.01, "near_atoms_angstrom": {"H262": [-0.2, -0.93, -0.58], "O93": [-0.53, 1.1, -1.04], "O74": [1.52, 0.27, 1.07], "O52": [-1.07, 0.93, 1.7], "Hf12": [1.31, 1.83, -0.36], "O111": [1.9, 0.01, -1.52], "Hf19": [-2.33, 0.73, -0.02], "O64": [0.46, -2.05, 1.36], "Hf8": [0.12, -0.57, -2.52], "Hf17": [2.13, -1.5, 0.03], "Hf28": [0.1, -0.44, 2.65], "O87": [-2.29, -1.36, 0.49], "Hf13": [-1.04, -2.72, -0.42], "O110": [0.93, -2.6, -1.28], "O122": [-1.49, -1.82, -2.28], "O86": [0.14, 3.25, 0.54], "O114": [-2.75, 2.21, -1.49]}}, "change of HSE06's formation energy in a cell of twice the area, eV": 0.01, "higher_forms_without_the_electronic_search": {"HSE06": [{"eV_higher": 0.17, "net_spin_moment_mu_B": 0, "new_bonds_angstrom": {"Hf3–H262": 2.09, "Hf12–H262": 2.01, "Hf13–O93": 2.23, "Hf19–H262": 2.08}, "broken_bonds_angstrom": {"Hf3–O93": 3.69, "Hf12–O93": 3.13}}], "r²SCAN": [{"eV_higher": 0.14, "net_spin_moment_mu_B": 0, "new_bonds_angstrom": {"Hf3–H262": 2.09, "Hf12–H262": 2.0, "Hf13–O93": 2.22, "Hf19–H262": 2.08}, "broken_bonds_angstrom": {"Hf3–O93": 3.7, "Hf12–O93": 3.14}}, {"eV_higher": 0.21, "net_spin_moment_mu_B": 0, "new_bonds_angstrom": {"Hf14–H262": 2.46, "Hf19–H262": 1.94, "Hf23–H262": 1.95, "Hf27–O86": 2.65}}, {"eV_higher": 0.25, "net_spin_moment_mu_B": 0, "new_bonds_angstrom": {"Hf28–H262": 1.91, "Hf32–H262": 1.99, "Hf38–O57": 2.75}}, {"eV_higher": 0.33, "net_spin_moment_mu_B": 0, "new_bonds_angstrom": {"Hf13–H262": 2.36, "Hf18–H262": 1.96, "Hf22–H262": 2.0, "Hf26–O89": 2.73}}, {"eV_higher": 0.97, "net_spin_moment_mu_B": 0, "new_bonds_angstrom": {"Hf8–O208": 1.99, "Hf13–H262": 1.97, "Hf19–H262": 2.02}, "broken_bonds_angstrom": {"Hf8–O93": 3.68, "Hf8–O110": 3.05, "Hf8–O111": 3.33}}, {"eV_higher": 2.55, "net_spin_moment_mu_B": 0, "new_bonds_angstrom": {"Hf12–H262": 2.44, "O93–H262": 0.97}, "broken_bonds_angstrom": {"Hf3–O93": 3.05}}]}}], "agreement_of_the_functionals": {"formation_energies_of_one_sign": "3 of 3"}, "run_times": ["r²SCAN relaxation in our DFT code (261 atoms): 95 s on 16 vCPUs (AMD EPYC).", "search of the defect's forms with the learned potential PET-MAD, 2 runs (262 atoms): 267 to 284 s each on 16 vCPUs (AMD EPYC, Intel Xeon).", "r²SCAN single point with a search for lower states in our DFT code (261 atoms): 261 s on 16 vCPUs (AMD EPYC).", "r²SCAN rough single points on the proposed forms in our DFT code, 8 runs (262 atoms): 145 to 411 s each on 16 vCPUs (AMD EPYC, AMD EPYC 9755, Intel Xeon 6975P-C, Intel Xeon Platinum 8259CL).", "r²SCAN relaxation in our DFT code, 24 runs (261 to 262 atoms): 13 to 29 s each on one H100.", "relaxations with a learned potential, and not DFT, 6 runs (262 atoms): 9 to 18 s each on one shared H100.", "r²SCAN single point with a search for lower states in our DFT code, 3 runs (262 atoms): 18 to 19 s each on one H100.", "HSE06 relaxation in our DFT code (261 atoms): 481 s on 32 vCPUs (AMD EPYC).", "HSE06 single point with a search for lower states in our DFT code (261 atoms): 63 s on one H200.", "HSE06 relaxation in our DFT code, 7 runs (262 to 523 atoms): 22 to 141 s each on one H100.", "HSE06 single point with a search for lower states in our DFT code, 5 runs (262 atoms): 54 to 63 s each on one H100.", "HISS single point with a search for lower states in our DFT code, 3 runs (262 atoms): 74 to 93 s each on one H100.", "HISS single point with a search for lower states in our DFT code (261 atoms): 75 s on one H200.", "TASK single point with a search for lower states in our DFT code, 3 runs (262 atoms): 18 to 20 s each on one H100.", "TASK single point with a search for lower states in our DFT code (261 atoms): 414 s on 16 vCPUs (AMD EPYC).", "HSE06 relaxation in our DFT code (522 atoms): 42 s on one H200."]}